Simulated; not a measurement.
{"formula": "Sb2Te3", "space_group": "R-3m", "property": "the elastic constants, and the bulk, shear and Young's moduli", "method": {"name": "small strains, starting from the crystal as relaxed in MS2", "program": "VASP 6.6.1", "run_in": "MS2", "as_run": ["VASP strained the relaxed crystal, in MS2."], "by_quantity": ["bulk modulus: MS2, Hill's mean"], "in_general": "The cell is strained slightly along each independent direction, its atoms are relaxed, and the elastic constants are read from the stresses, in the ground state's own method and magnetic order. The moduli are Hill's means for a dense polycrystal at 0 K. They say how a perfect crystal gives at first, and nothing of when it yields or breaks. Our DFT code, VASP or ABINIT gives the forces and stresses, and our own scripts fit the constants to them. Outside our DFT code they also relax the atoms, and they correct VASP's stress for its cutoff."}, "notes": ["VASP strained the relaxed crystal, in MS2."], "caution": "Some of these results are doubtful; see the notes after them.", "structure": {"cell": {"a": 4.265, "c": 31.461}, "sites": [["Sb", "6c", 0, 0, 0.3958], ["Te", "3a", 0, 0, 0], ["Te", "6c", 0, 0, 0.217]], "relaxed_in": "MS2", "starting_structure": "a measured one from the Crystallography Open Database"}, "values": {"bulk_modulus_in_GPa": 10, "shear_modulus_in_GPa": 11, "Young's_modulus_in_GPa": 24}, "notes_on_the_results": {"notes": ["Elastic constants in GPa (atoms relaxed under strains of about 1%, x along a and y in the plane of a and b): C₁₁ = 62.7, C₁₂ = 13.8, C₁₃ = 1.8, C₃₃ = 1.8, C₄₄ = 12.3, C₁₄ = −6.2.", "A polycrystal, by Hill's mean: bulk modulus 9.9 GPa, shear modulus 10.9 GPa, Young's modulus 23.9 GPa, Poisson's ratio 0.10. The crystal is so anisotropic that the mean is only a rough guide, since Reuss's and Voigt's bounds put the bulk modulus between 1.8 and 18.0 GPa and the shear modulus between 4.6 and 17.1 GPa."]}, "run_times": {"this_calculation": ["The learned potential PET-OMat, finite-difference Hessian to precondition DFT's relaxation, 5 runs (5 atoms): 9 to 12 s each on 4 vCPUs, summing to 50 s.", "VASP, MS2 relaxation in a fixed cell for the elastic constants, 5 runs (5 atoms, 16×16×16 k-mesh): from 18 min to 86 min (both of those: 5 steps) on 32 vCPUs, summing to 4.5 h.", "VASP, MS2 single point for the elastic constants (5 atoms, 16×16×16 k-mesh): 6.0 min on 16 vCPUs (Intel Xeon).", "Together these used 145 vCPU-hours."]}}